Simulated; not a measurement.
{"formula": "YAu3", "space_group": "Pmmn", "property": "relaxed structure and ground state", "method": {"name": "r²SCAN+D3", "program": "dft", "in_general": "The crystal is relaxed with density functional theory in a plane-wave PAW code, using r²SCAN+D3, with spin. That is r²SCAN, a meta-GGA functional, with the D3(BJ) correction for dispersion forces. DFT starts from a learned potential's guess (PET-MAD or PET-OMat) where that lies near the starting structure, and from the starting structure too where the guess goes far. A few collinear magnetic orders are tried wherever a moment survives, and the relaxation keeps the starting symmetry unless such an order lowers it. All this is at 0 K, for perfectly ordered crystals, without zero-point energy, spin–orbit coupling or a Hubbard U. D3 adds an attraction between pairs of atoms, whose strength goes by their elements and their numbers of neighbours. It is used with Becke–Johnson damping and without its three-body term. D4 has one, but its pair terms differ too, since they depend on charges and have other fitted numbers. In the binding between layers, chains or molecules, that difference outweighed the triples in about half of 38 crystals that we compared. For some elements the pairs' strength can change abruptly with the number of neighbours, which put steps of up to 75 meV per atom in the energies of their measured crystals as we scaled the cells. Such steps turned up with Cr, Mn, Fe, Co, Ni, Ge, Mo, Tc, Ru, Pd, In, Sn, W, Re, Tl and Pb, though seldom with some of them."}, "values": {"volume_Å3_per_atom": 19.44, "density_g_per_cm3": 14.52, "formation_energy_eV_per_atom": -0.762, "band_gap_eV": 0.0, "magnetic_order": "none"}, "structure": {"origin_choice": 2, "cell": {"a": 4.984, "b": 6.128, "c": 5.092}, "sites": [["Y", "2a", 0.25, 0.25, 0.1562], ["Au", "2b", 0.25, 0.75, 0.1689], ["Au", "4e", 0.25, 0.5071, 0.6611]], "relaxed_in": "r²SCAN+D3", "starting_structure": "a calculated one from the Materials Project", "before_relaxation": {"space_group": "Pmmn", "origin_choice": 2, "cell": {"a": 5, "b": 6.228, "c": 5.103}, "sites": [["Y", "2a", 0.25, 0.25, 0.1555], ["Au", "2b", 0.25, 0.75, 0.1691], ["Au", "4e", 0.25, 0.5077, 0.6614]]}}, "notes_on_the_results": {"notes": ["Relaxed YAu₃: space group Pmmn, 8 atoms in the primitive cell, 19.44 Å³ per atom, 14.52 g/cm³", "Neighbours: Y has 12 Au at 2.97 to 3.06 Å [anticuboctahedron]. Au1 has 8 Au (2 at 2.92, 2 at 2.98 and 4 at 3.07 Å) and 4 Y (2 at 2.99 and 2 at 3.06 Å) [anticuboctahedron]. Au2 has 8 Au at 2.92 to 3.15 Å and 4 Y (1 at 2.97, 1 at 3.02 and 2 at 3.05 Å) [anticuboctahedron].", "Formation energy: −0.762 eV per atom, from hcp Y (space group P6_3/mmc, ferromagnetic in r²SCAN+D3, unlike the real metal; the moments lower it by about 40 meV per atom) and fcc Au (space group Fm-3m).", "Magnetism: no moments. No lower state came from starting with parallel spins.", "Band gap (r²SCAN+D3): none, so it is a metal. The density of states at the Fermi level, averaged over about 0.1 eV, is 0.32 per eV per atom."]}, "run_times": {"this_calculation": ["r²SCAN+D3 single point, 5 runs (8 atoms): from 6 s (200 k-points, light settings) to 21 s (200 k-points, spin-polarised, light settings) on 4 vCPUs (AMD EPYC), summing to 58 s.", "r²SCAN+D3 relaxation, 2 runs (8 atoms): 9 s (588 k-points, 4 steps) and 13 s (240 k-points, 6 steps) on 16 vCPUs.", "r²SCAN+D3 single point with band energies (8 atoms, 300 k-points, bands at 255 k-points): 8 s on 16 vCPUs (AMD EPYC).", "s-dftd3, D3 dispersion energies at several volumes (8 atoms): 1 s on 4 vCPUs (Intel Xeon).", "Together these used 12 vCPU-minutes."]}}